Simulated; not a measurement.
{"formula": "Sn4SbSe7", "space_group": "Cm", "property": "relaxed structure and formation energy", "method": {"name": "r²SCAN+rVV10", "program": "dft"}, "notes": ["The values with spin–orbit coupling rest on a further run, with no atom moved. All the others leave it out.", "The hull is built from a list of measured and predicted phases of these elements, in the same method. Most of those were relaxed by a learned potential and then loosely by DFT, which in a few left the potential's cell as it was.", "The states at the Fermi level are averaged over about 0.1 eV.", "A label such as Sn1 counts that element's sites, in the structure's order.", "The formation energy is relative to grey Sn, rhombohedral Sb and trigonal Se.", "Our list of phases has no other structure of this formula, so none was compared."], "structure": {"cell": {"a": 12.945, "b": 4.109, "c": 12.549, "beta": 104.38}, "sites": [["Sn", "2a", 0, 0, 0], ["Sn", "2a", 0.1109, 0, 0.4336], ["Sn", "2a", 0.3367, 0, 0.1902], ["Sn", "2a", 0.6714, 0, 0.8301], ["Sb", "2a", 0.8621, 0, 0.5622], ["Se", "2a", 0.0173, 0, 0.7934], ["Se", "2a", 0.2543, 0, 0.6376], ["Se", "2a", 0.3507, 0, 0.9676], ["Se", "2a", 0.4833, 0, 0.4808], ["Se", "2a", 0.6491, 0, 0.0457], ["Se", "2a", 0.725, 0, 0.3643], ["Se", "2a", 0.9886, 0, 0.2122]], "relaxed_in": "r²SCAN+rVV10", "before_relaxation": {"source": "a calculated one from the Alexandria database", "space_group": "Cm", "cell": {"a": 13.295, "b": 4.078, "c": 12.981, "beta": 104.38}, "sites": [["Sn", "2a", 0, 0, 0], ["Sn", "2a", 0.1035, 0, 0.4334], ["Sn", "2a", 0.3429, 0, 0.1941], ["Sn", "2a", 0.6712, 0, 0.837], ["Sb", "2a", 0.8542, 0, 0.5645], ["Se", "2a", 0.0173, 0, 0.7973], ["Se", "2a", 0.2404, 0, 0.6352], ["Se", "2a", 0.3511, 0, 0.9716], ["Se", "2a", 0.4644, 0, 0.4645], ["Se", "2a", 0.6486, 0, 0.0464], ["Se", "2a", 0.7235, 0, 0.3714], ["Se", "2a", 0.9934, 0, 0.2114]]}}, "values": {"formation_energy_eV_per_atom": -0.387, "energy_above_hull_meV_per_atom": 39, "cohesive_energy_eV_per_atom": 3.35, "band_gap_eV": 0.0, "states_at_fermi_level_per_eV_per_atom": 0.29, "unenhanced_sommerfeld_coefficient_mJ_per_K2_per_mol_of_atoms": 0.69, "density_g_per_cm3": 5.9, "volume_Å3_per_atom": 26.94, "magnetic_order": "none", "formation_energy_with_spin_orbit_eV_per_atom": -0.379, "band_gap_with_spin_orbit_eV": 0.0, "states_at_fermi_level_with_spin_orbit_per_eV_per_atom": 0.29, "dimensions_of_bonding": 3, "is_polar": true, "nearest_neighbours_Å": {"Sn–Se": 2.66, "Sb–Se": 2.67}, "neighbours": {"Sn1": "6 Se (1 at 2.66, 1 at 2.70 and 4 at 2.78 Å) [SnSe₆ octahedron, angles 85 to 95°]", "Sn2": "6 Se (1 at 2.76, 4 at 2.79 and 1 at 2.84 Å) [SnSe₆ octahedron, angles 85 to 96°]", "Sn3": "5 Se (2 at 2.81, 1 at 2.84 and 2 at 3.35 Å) [2 more Se at 3.56 Å]", "Sn4": "5 Se (1 at 2.79, 2 at 2.82 and 2 at 3.26 Å) [2 more Se at 3.53 Å]", "Sb": "6 Se at 2.67 to 3.09 Å [SbSe₆ octahedron, uneven bonds, angles 87 to 95°]", "Se1": "3 Sn (1 at 2.66 and 2 at 2.82 Å) and 1 Sb at 3.09 Å", "Se2": "1 Sn at 2.76 Å and 2 Sb at 2.78 Å", "Se3": "5 Sn (2 at 2.78, 1 at 2.84 and 2 at 3.26 Å)", "Se4": "2 Sn at 2.79 Å and 2 Sb at 2.92 Å", "Se5": "5 Sn (2 at 2.78, 1 at 2.79 and 2 at 3.35 Å)", "Se6": "1 Sb at 2.67 Å and 2 Sn at 2.79 Å", "Se7": "4 Sn (1 at 2.70, 2 at 2.81 and 1 at 2.84 Å)"}, "shortest_distances_of_other_pairs_Å": {"Sn–Sb": 3.85}, "lowest_mixture_of_other_formulas": [{"formula": "SnSe", "space_group": "Pnma", "share_of_atoms": 0.417, "formation_energy_eV_per_atom": -0.478, "structure_is_from": "the Materials Project"}, {"formula": "SnSe2", "space_group": "P-3m1", "share_of_atoms": 0.375, "formation_energy_eV_per_atom": -0.443, "structure_is_from": "the Materials Project"}, {"formula": "Sb2Se3", "space_group": "Pnma", "share_of_atoms": 0.208, "formation_energy_eV_per_atom": -0.289, "structure_is_from": "the Materials Project"}], "energy_above_that_mixture_meV_per_atom": 39}, "notes_on_the_results": {"notes": ["DFT reaches this structure both by itself and after a learned potential has taken the relaxation's first steps. No distortion of lower symmetry was looked for, except any that an order of spins or orbitals brings, so the crystal may be unstable against one.", "Through its 5 to 6 Se, each Sn shares edges with 2 to 8 Sn and 0 to 3 Sb, and corners with 2 to 5 Sn (Sn–Se–Sn 108 to 160°) and 0 to 2 Sb. Through its 6 Se, Sb shares edges with 3 Sn and 2 Sb, and corners with 5 Sn.", "No moments survive from a start with parallel spins."], "on_the_method": {"known_error": "On compounds with a large volume per atom in our tests, it missed measured formation enthalpies by 0.06 eV per atom and volumes by 1.7% on average. Its competing phases and elements may have used any of our builds. Put on one zero, their energies agreed within 0.13 meV per atom in nine of ten, but about one magnetic run in fifty ended in another state."}}, "run_times": {"relaxation_and_ground_state": ["The learned potential PET-MAD, first guess at the structure, which DFT may not use (12 atoms): 15 s on 4 vCPUs (AMD EPYC).", "r²SCAN+rVV10 single point, 4 runs (12 atoms): from 23 s (120 k-points, light settings) to 52 s (36 k-points, spin-polarised) on 4 vCPUs (Intel Xeon 6975P-C), summing to 2.4 min.", "r²SCAN+rVV10 relaxation (12 atoms, 120 k-points, 11 steps): 51 s on 16 vCPUs (AMD EPYC).", "r²SCAN+rVV10 relaxation, 2 runs (12 atoms): 51 s (64 k-points, 6 steps) and 72 s (60 k-points, 9 steps) on 4 vCPUs (Intel Xeon 6975P-C).", "r²SCAN+rVV10 relaxation (12 atoms, 288 k-points, 4 steps): 5 s on one H100 GPU.", "r²SCAN+rVV10 single point with band energies (12 atoms, 150 k-points, bands at 236 k-points): 4 s on one H100 GPU.", "r²SCAN+rVV10 single point with density of states (12 atoms, 80 k-points, 640-point k-mesh for the density of states): 24 s on 16 vCPUs (AMD EPYC).", "r²SCAN+rVV10+SOC single point with density of states (12 atoms, 80 k-points, 640-point k-mesh for the density of states): 82 s on 16 vCPUs (AMD EPYC).", "Together these used 61 vCPU-minutes and 9 s of an H100."]}}